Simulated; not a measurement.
{"formula": "Na2WO4", "space_group": "Fd-3m", "property": "the electronic and static permittivities, Born charges and optical vibrations at Γ", "method": {"name": "the dielectric response, starting from the crystal as relaxed in HSEsol", "program": "our DFT code", "run_in": "HSEsol", "as_run": ["Our DFT code calculated the response to a field and the vibrations at Γ by perturbation theory in HSEsol, for the relaxed crystal. The force constants come from a coarser k-mesh than usual, and are corrected by the change that r²SCAN shows between the two."], "by_quantity": ["birefringence: HSEsol, of the electrons alone, at long wavelengths; in size", "refractive index: HSEsol, of the electrons alone, at long wavelengths"], "in_general": "Perturbation theory gives the electronic permittivity and, except in most magnets, the Born charges. Where it can't take the ground state's functional, another stands in. Harmonic vibrations give the ions' part. Against measurements, r²SCAN's electronic permittivity was typically 5% off (HSE06's 2%), at worst 31% high or 66% low, and the top frequency 3%. Across 120 crystals, r²SCAN's static permittivity was typically 4% off below 20, and 21% above. Our DFT code gives the electrons' response and force constants. A repeat uses VASP. Our own scripts take slopes where runs give only forces or Berry phases, impose symmetry and sum rules, find the modes, and apply Gonze and Lee's formulas."}, "notes": ["Our DFT code calculated the response to a field and the vibrations at Γ by perturbation theory in HSEsol, for the relaxed crystal. The force constants come from a coarser k-mesh than usual, and are corrected by the change that r²SCAN shows between the two."], "structure": {"origin_choice": 2, "cell": {"a": 9.057}, "sites": [["Na", "16c", 0, 0, 0], ["W", "8b", 0.375, 0.375, 0.375], ["O", "32e", 0.2621, 0.2621, 0.2621]], "relaxed_in": "HSEsol", "starting_structure": "a measured one from the Crystallography Open Database"}, "values": {"electronic_permittivity": 2.68, "static_permittivity": 5.9, "refractive_index": 1.638, "birefringence": 0, "lowest_optical_vibration_at_Γ_in_cm⁻¹": 93, "highest_vibration_at_Γ_without_the_longitudinal_shift_in_cm⁻¹": 975, "highest_vibration_at_Γ_with_the_longitudinal_shift_in_cm⁻¹": 975}, "notes_on_the_results": {"notes": ["Electronic permittivity ε∞, with the ions held: 2.68. Well below the gap and above the vibrations, the mean gives a refractive index of 1.638.", "Born charges in e, as means over directions: Na +1.23 (principal values +0.79, +1.45 and +1.45), W +3.49, O −1.49 (principal values −2.63, −0.92 and −0.92).", "Static permittivity, with the ions free and the cell held: 5.89. Of the 3.21 that the ions add to the mean, 1.08 comes from the vibration at 224 cm⁻¹ (kinetic energy 96% Na), 0.93 from that at 166 cm⁻¹ (82% Na and 15% W) and 0.73 from that at 299 cm⁻¹ (85% O). The polar vibrations' mean frequency, weighted by what each adds and taken over inverse squares, is 224 cm⁻¹.", "Optical vibrations at Γ, without the longitudinal shift, in cm⁻¹: 93 (×3), 128 (×3), 166* (×3), 169 (×3), 201 (×2), 224* (×3), 236 (×3), 282, 299* (×3), 319 (×2), 385 (×3), 390 (×2), 838 (×3), 855* (×3), 969, 975. Those marked * are infrared-active. The lowest one's kinetic energy is 82% W and 18% O, and the highest one's 100% O. With the field that a long polar wave brings, the polar vibrations reach 932 cm⁻¹ at most, so the highest frequency is still the 975 of one that isn't polar."]}, "run_times": {"this_calculation": ["Our DFT code, HSEsol DFPT Γ-point phonons with their ground state (14 atoms, 3×3×3 k-mesh): 2.3 min on 16 vCPUs (AMD EPYC).", "Our DFT code, r²SCAN DFPT Γ-point phonons with their ground state (14 atoms, 3×3×3 k-mesh): 47 s on 4 vCPUs (AMD EPYC).", "Our DFT code, r²SCAN DFPT Γ-point phonons with their ground state (14 atoms, 4×4×4 k-mesh): 39 s on 16 vCPUs (AMD EPYC).", "Our DFT code, HSEsol single point (14 atoms, 16 k-points): 15 s on 16 vCPUs (AMD EPYC).", "Our DFT code, HSEsol DFPT permittivity and Born charges with their ground state (14 atoms, 16 k-points): 20 s on 16 vCPUs (AMD EPYC).", "Together these used 60 vCPU-minutes."]}}